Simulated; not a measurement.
{"formula": "In3Se2", "space_group": "Fdd2", "property": "surface energy and work function", "of": {"face": "(1 0 1)", "terminations": ["half a plane of In, with Se at 1.29 Å beneath it as cut", "In, with Se at 0.40 Å, half a plane of In at 0.59 Å and Se at 2.06 Å beneath it as cut"]}, "method": {"name": "r²SCAN+rVV10 on a slab", "program": "dft", "known_error": "In our r²SCAN tests, work functions were 0.2 eV too low on average and up to 0.7 (37 faces of 16 crystals), and five elements' mean surface energies within 21% of measurement; compounds' are untested."}, "notes": ["The surface stress is rough: in our test on one face of a metal, it went from 0.8 to 1.9 N/m with the mesh and the thickness.", "The cut isn't flat, but goes round some atoms.", "The slab's two sides differ, so its energy and stress are their means, and any pair of numbers is in the order of the terminations.", "The slab is bare and stoichiometric. A learned potential (PET-OMat) chose its cut and starting positions, from which r²SCAN+rVV10 relaxed it, with its middle held. A reconstruction may have been missed, and no other thickness was tried."], "caution": "Some of these results are doubtful; see the notes after them.", "structure": {"cell": {"a": 12.153, "b": 13.125, "c": 6.391}, "sites": [["In", "8a", 0, 0, 0], ["In", "16b", 0.0522, 0.1451, 0.4595], ["Se", "16b", 0.1034, 0.1922, 0.8751]], "relaxed_in": "r²SCAN+rVV10", "starting_structure": "a calculated one from the Alexandria database", "slab": {"atoms": 40, "thickness_A": 11.3, "surface_cell": {"a": 6.87, "b": 13.12, "gamma": 90.0}}}, "values": {"mean_surface_energy_J_per_m2": 0.48, "work_function_eV": [4.24, 4.26], "mean_tensile_surface_stress_averaged_over_directions_N_per_m": -0.6, "outer_atoms_move_out_from_slab_middle_A": [{"In": -0.15}, {"In": 0.23}]}, "ground_state": {"method": "r²SCAN+rVV10", "program": "dft", "energy_above_hull_meV_per_atom": 99, "magnetic_order": "none"}, "notes_on_the_results": {"notes": ["Relaxing forms new In–Se bonds of 2.55 Å in place of severed ones.", "It moves Se atoms by up to 1.8 Å, so the values are of a face that has rearranged, and may no longer end as it was cut.", "The cut breaks 6.7 In–In (3.08 Å) and 6.7 In–Se (2.80 to 2.93 Å) bonds per nm², besides 11.1 In–In (3.47 to 3.56 Å) contacts, for the two new faces together.", "Another cut of this face gives 0.41 J/m², as the mean of its two sides.", "The remaining notes are on the crystal's structure and ground state.", "Another structure of this formula, one from Alexandria in space group R-3m, lies 57 meV per atom below the crystal."]}, "run_times": {"this_property": ["The learned potential PET-OMat, first guess at the structure, which DFT may not use (10 atoms): 12 s on 4 vCPUs (AMD EPYC).", "The learned potential PET-OMat, screening and relaxations of candidate slabs, 3 runs (at most 112 atoms): from 74 s (1 face) to 6.3 min (13 faces) on 16 vCPUs, summing to 9.2 min.", "r²SCAN+rVV10 relaxation in a fixed cell, 6 runs (cell with vacuum): from 64 s (40 atoms, 18 k-points, 7 steps) to 3.5 min (60 atoms, 15 k-points, 10 steps) on 16 vCPUs, summing to 13 min.", "r²SCAN+rVV10 single point, 11 runs: from 30 s (10 atoms, 832 k-points) to 4.0 min (60 atoms, 32 k-points, cell with vacuum) on 16 vCPUs, summing to 21 min.", "Together these used 12 vCPU-hours.", "These runs were for 6 cuts of its faces together."]}}